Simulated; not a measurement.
{"formula": "K2PtNpO6", "space_group": "I4/mmm", "property": "Bader charges", "method": {"name": "r²SCAN, with Bader's analysis of the density", "program": "our DFT code", "known_error": "In our tests on over 100 crystals, our DFT code's and VASP's mean charges of an element differed by 0.01 e in the median, and by about 0.3 e at most, in perchlorates, where our DFT code's match a calculation with all the electrons."}, "notes": ["A Bader charge is not an oxidation state: in a salt it's usually smaller, and in an alloy it also counts how the atoms share the space.", "Our own script averages the atoms' charges, and gives any maximum of the density on a bond between two like atoms of a non-metal or metalloid to those atoms.", "Electrons between the atoms, as in an electride, count as an atom's unless the density has a maximum there.", "The values leave out spin–orbit coupling.", "The remaining notes are on the crystal's structure and ground state.", "A partly filled 5f shell has several states in r²SCAN, and a calculation can end in one that is up to 0.1 eV per atom above the lowest, with another gap and another ranking of the magnetic orders.", "The ground state's moments on neptunium are the spins alone, without the orbital moments that spin–orbit coupling brings. The real moments on neptunium, and their order, may be quite different, or they may vanish.", "r²SCAN puts the filled 5f levels of neptunium too high and the empty ones too low, which can close a gap, and then makes its magnetic order unreliable.", "Without a U, r²SCAN can turn an insulating oxide or halide with moments into a metal.", "The magnetic orders were compared without spin–orbit coupling, which is strong on Pt, and can change which is lowest.", "r²SCAN can give a metal moments that are too large, or that the real one lacks, and can choose the wrong order."], "values": {"mean_charges_e": {"K": 0.88, "Pt": 1.35, "Np": 2.87, "O": -1.0}, "mean_basin_volumes_Å3": {"K": 19.6, "Pt": 17.9, "Np": 13.5, "O": 14.9}}, "structure": {"cell": {"a": 5.713, "c": 9.814}, "sites": [["K", "4d", 0, 0.5, 0.25], ["Pt", "2a", 0, 0, 0], ["Np", "2b", 0, 0, 0.5], ["O", "4e", 0, 0, 0.3116], ["O", "8h", 0.2374, 0.2374, 0]], "relaxed_in": "r²SCAN", "starting_structure": "a calculated one from the Alexandria database"}, "ground_state": {"method": "r²SCAN", "program": "our DFT code", "energy_above_hull_meV_per_atom": 115, "magnetic_order": "ferrimagnetic"}, "notes_on_the_results": {"notes": ["The remaining notes are on the crystal's structure and ground state.", "Spin–orbit coupling takes the ground state's largest spin moment from 0.48 to 0.32 μB."]}, "run_times": {"this_property": ["Our DFT code, r²SCAN single point with Bader charges (10 atoms, 600 k-points, spin-polarised): 36 s on 16 vCPUs (Intel Xeon)."]}}